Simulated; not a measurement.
{"formula": "CoSc2O4", "space_group": "Fd-3m", "property": "orbital make-up of the electronic states", "method": {"name": "r²SCAN+U (U = 2.3 eV on Co), with Löwdin's projections of the states", "program": "our DFT code", "known_error": "In our tests on eleven compounds of Cr to Ni, VASP's U, which acts on other orbitals than our DFT code's, gave the d states 1 to 9 points more of the valence edge, in one made the lowest empty state another band's, and moved the d states' centre up by up to 0.4 eV and the anion's p down by up to 0.6 in the five where those were compared, while another choice of orbitals often changes a share by 10 to 60% of itself."}, "notes": ["Our DFT code projects the states on free atoms' orbitals, made orthogonal by Löwdin's method, and our own script averages over energy, so counts and shares are approximate.", "A shell's centre is the mean energy of the middle 80% of its filled states, over all its element's atoms, and its marks are the means around their 10% and 90% points. Its count includes its share of the bonds, so a formally empty shell has one too.", "What a shell has below the lowest energy that is counted, as in the 2s bands of N, O and F, is left out, so its count can be short.", "Energies are from the valence-band top, and states are counted down to −12 eV. A shell may have gaps between its marks, so its centre is a mean and needn't be a level. Weight in a distant band can pull a mark far out, and the centre too.", "The U lowers the filled states of the shell that it acts on and raises the empty ones, so these figures depend on its size.", "The shares of the highest filled and the lowest empty state are means over any states that are degenerate with them. Those within 0.3 eV can differ, since a flatter band nearby can outweigh that state.", "The rest of the states lies in shells that aren't named, such as most elements' outer s, or in no orbital, as between the atoms. Most metals' empty p shells aren't projected on, so their neighbours' counts and shares take in part of that weight.", "The d shell of Sc is wide enough to take in part of the neighbours' states, so its weight in the filled states can be too high.", "The remaining notes are on the crystal's structure and ground state.", "In our tests on oxides, the gap in r²SCAN with a U missed measured ones by 0.5 eV on average, and was about as often too wide as too narrow.", "r²SCAN+U can choose the wrong magnetic order, or give one to a crystal that really has none."], "caution": "The crystal's structure or ground state is in some doubt; see the notes after the results.", "values": {"filled_shells": {"Co 3d": {"electrons_per_atom": 7.2, "centre_eV": -2.5, "lower_mark_eV": -4.7, "upper_mark_eV": -0.2}, "Sc 3d": {"electrons_per_atom": 1.2, "centre_eV": -2.92, "lower_mark_eV": -4.4, "upper_mark_eV": -1.3}, "O 2p": {"electrons_per_atom": 5.1, "centre_eV": -2.52, "lower_mark_eV": -4.2, "upper_mark_eV": -1.0}}, "shares_within_0.3_eV_of_the_valence_band_top_percent": {"Co 3d": 66, "O 2p": 30, "Sc 3d": 3, "the rest": 1}, "shares_within_0.3_eV_of_the_conduction_band_bottom_percent": {"Co 3d": 62, "Sc 3d": 28, "O 2p": 4, "the rest": 5}, "shares_of_the_highest_filled_state_percent": {"Co 3d": 49, "O 2p": 48, "Sc 3d": 3, "the rest": 1}, "shares_of_the_lowest_empty_state_percent": {"Co 3d": 61, "Sc 3d": 32, "O 2p": 4, "the rest": 3}}, "structure": {"origin_choice": 2, "cell": {"a": 8.747}, "sites": [["Co", "8a", 0.125, 0.125, 0.125], ["Sc", "16d", 0.5, 0.5, 0.5], ["O", "32e", 0.2592, 0.2592, 0.2592]], "relaxed_in": "r²SCAN+U (U = 2.3 eV on Co)", "starting_structure": "a calculated one from the Open Quantum Materials Database"}, "ground_state": {"method": "r²SCAN+U", "program": "our DFT code", "energy_above_hull_meV_per_atom": 35, "magnetic_order": "antiferromagnetic"}, "notes_on_the_results": {"notes": ["The remaining notes are on the crystal's structure and ground state.", "The electrons with a U may settle in several states, and this is the lowest that a search found in this cell."]}, "run_times": {"this_property": ["Our DFT code, r²SCAN+U single point with density of states (28 atoms, 48 k-points, 567-point k-mesh for the density of states, spin-polarised): 57 s on 16 vCPUs (AMD EPYC)."]}}